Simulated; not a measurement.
{"formula": "Th(SO4)2·9H2O", "space_group": "P2_1/m", "property": "Bader charges", "method": {"name": "r²SCAN+rVV10, with Bader's analysis of the density", "program": "our DFT code", "known_error": "In our tests on over 100 crystals, our DFT code's and VASP's mean charges of an element differed by 0.01 e in the median, and by about 0.3 e at most, in perchlorates, where our DFT code's match a calculation with all the electrons."}, "notes": ["Sites are numbered by element in the order of the structure's list, and are given only where an element's atoms differ by 0.05 e or more.", "A Bader charge is not an oxidation state: in a salt it's usually smaller, and in an alloy it also counts how the atoms share the space.", "Our own script averages the atoms' charges, and gives any maximum of the density on a bond between two like atoms of a non-metal or metalloid to those atoms.", "The values leave out spin–orbit coupling.", "The remaining notes are on the crystal's structure and ground state.", "In a crystal of molecules, the gap in r²SCAN+rVV10 was typically 35 to 45% narrower than by G₀W₀ in our tests."], "structure": {"cell": {"a": 7.271, "b": 12.293, "c": 7.775, "beta": 100.03}, "sites": [["Th", "2e", 0.2385, 0.25, 0.2135], ["H", "4f", 0.0309, 0.6056, 0.6057], ["H", "4f", -0.001, 0.1198, 0.9051], ["H", "4f", 0.2058, 0.6231, 0.3547], ["H", "4f", 0.169, 0.0576, 0.4596], ["H", "4f", 0.1869, 0.6853, 0.8795], ["H", "4f", 0.1841, 0.0506, 0.9694], ["H", "4f", 0.3031, 0.5986, 0.1996], ["H", "4f", 0.4361, 0.1862, 0.5835], ["H", "4f", 0.4438, 0.1861, 0.9156], ["S", "4f", 0.3843, 0.5309, 0.7433], ["O", "2e", 0.4406, 0.25, 0.5089], ["O", "2e", 0.4516, 0.25, 0.9918], ["O", "2e", 0.891, 0.25, 0.1522], ["O", "4f", 0.1027, 0.1204, 0.4003], ["O", "4f", 0.1164, 0.1161, -0.0053], ["O", "4f", 0.1862, 0.6241, 0.2285], ["O", "4f", 0.2518, 0.5578, 0.5813], ["O", "4f", 0.3011, 0.5593, 0.8975], ["O", "4f", 0.44, 0.0935, 0.2538], ["O", "4f", 0.4291, 0.0863, 0.745]], "relaxed_in": "r²SCAN+rVV10", "starting_structure": "a measured one from the Crystallography Open Database"}, "values": {"mean_charges_e": {"Th": 3.03, "H": 0.64, "S": 4.09, "O": -1.34}, "charges_of_unlike_sites_e": {"H1": 0.65, "H2": 0.67, "H3": 0.62, "H4": 0.65, "H5": 0.65, "H6": 0.65, "H7": 0.62, "H8": 0.64, "H9": 0.64, "O1": -1.26, "O2": -1.26, "O3": -1.28, "O4": -1.28, "O5": -1.3, "O6": -1.23, "O7": -1.42, "O8": -1.41, "O9": -1.43, "O10": -1.43}, "mean_basin_volumes_Å3": {"Th": 16.5, "H": 1.6, "S": 3.5, "O": 16.4}}, "ground_state": {"method": "r²SCAN+rVV10", "program": "our DFT code", "energy_above_hull_meV_per_atom": 0, "magnetic_order": "none"}, "notes_on_the_results": {"notes": ["The basins leave out 3% of the cell, where the density is under 0.001 electrons per bohr³."]}, "run_times": {"this_property": ["Our DFT code, r²SCAN+rVV10 single point with Bader charges (76 atoms, 60 k-points): 45 s on 16 vCPUs (AMD EPYC)."]}}